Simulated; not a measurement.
{"formula": "Sr2CuAu4Si3", "space_group": "P-4m2", "property": "plasma frequency and Fermi velocity", "method": {"name": "r²SCAN", "program": "The DFT code and BoltzTraP2 26.3.1", "known_error": "In our tests on 28 metals, its plasma frequencies missed the measured ones by 13% in the median and were mostly too high, most of all in the magnets Fe and FeSn, at 1.7 and 2.6 times the measured."}, "notes": ["BoltzTraP2 interpolated the bands from 660 irreducible k-points. The sums over the Fermi surface are at 300 K, without spin–orbit coupling. The plasma frequency is Drude's, unscreened. All electrons are taken to have one mean free path λ, which isn't calculated. Correlations that make electrons heavier are left out."], "values": {"plasma_frequency_eV": 4.59, "rms_fermi_velocity_1e5_m_per_s": 6.89, "resistivity_times_mean_free_path_1e-16_ohm_m2": 17.0, "lowest_plasma_frequency_eV": 3.35, "highest_plasma_frequency_eV": 5.1, "resistivity_times_mean_free_path_along_best_axis_1e-16_ohm_m2": 13.7, "resistivity_times_mean_free_path_along_worst_axis_1e-16_ohm_m2": 32.3}, "structure": {"cell": {"a": 4.423, "c": 10.146}, "sites": [["Sr", "2g", 0, 0.5, 0.2463], ["Cu", "1a", 0, 0, 0], ["Au", "1c", 0.5, 0.5, 0.5], ["Au", "1d", 0, 0, 0.5], ["Au", "2g", 0, 0.5, 0.8751], ["Si", "1b", 0.5, 0.5, 0], ["Si", "2g", 0, 0.5, 0.6317]], "relaxed_in": "r²SCAN", "starting_structure": "a calculated one from the Alexandria database"}, "ground_state": {"method": "r²SCAN", "program": "dft", "energy_above_hull_meV_per_atom": 47, "magnetic_order": "none"}, "notes_on_the_results": {"notes": ["The plasma frequency is 5.10 eV in the ab plane and 3.35 along c, with a root mean square of 4.59. On their own k-mesh, these sums have 0.34 states per eV and atom at the Fermi level.", "The resistivity times λ is 13.7 × 10⁻¹⁶ Ω m² in the ab plane and 32.3 along c, with a harmonic mean of 17.0."]}, "run_times": {"this_property": ["r²SCAN single point with band energies (10 atoms, 256 k-points, bands at 50 k-points): 31 s on 4 vCPUs (AMD EPYC).", "r²SCAN single point with band energies, 6 runs (10 atoms, 256 k-points): from 14 s (bands at 115 k-points) to 36 s (bands at 320 k-points) on 16 vCPUs (AMD EPYC), summing to 2.6 min.", "BoltzTraP2, band interpolation and Boltzmann transport, 4 runs (10 atoms, 6 bands): from 6 s (115 irreducible k-points) to 10 s (660 irreducible k-points) on 4 vCPUs (AMD EPYC), summing to 31 s.", "Together these used 45 vCPU-minutes."]}}